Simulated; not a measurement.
{"formula": "Ti5GaSn3", "space_group": "P6_3/mcm", "property": "electric field gradients and quadrupole couplings", "method": {"name": "r²SCAN", "program": "dft", "known_error": "In our tests on 74 crystals, none a known magnet or with a U, 83 quadrupole couplings lay typically 10% from the measured ones, but small ones can be far off, and in four salts with nearly degenerate d orbitals Fe's Mössbauer splittings were mostly 1.6 to 3 times too large."}, "notes": ["The gradients are for atoms at rest. Vzz is the tensor's principal value of largest size. A coupling is the size of eQVzz/h, for the isotope's tabulated quadrupole moment Q (Stone, IAEA, INDC(NDS)-0833, 2021). A site's number counts its element's sites in the structure's order.", "Spin–orbit coupling is left out, which can move the gradients at and beside Sn. In our tests it moved some heavy elements' by next to nothing, and Bi's in Bi₂Se₃ by over half."], "caution": "Some of these results are doubtful; see the notes after them.", "values": {"sites": {"Ti1": {"Vzz_1e21_V_per_m2": -2.15, "asymmetry": 0.0, "isotope": "49Ti", "quadrupole_coupling_size_MHz": 12.9, "highest_NQR_line_MHz": 2.76}, "Ti2": {"Vzz_1e21_V_per_m2": -0.83, "asymmetry": 0.33, "isotope": "49Ti", "quadrupole_coupling_size_MHz": 4.94, "highest_NQR_line_MHz": 1.05}, "Ga": {"Vzz_1e21_V_per_m2": 2.93, "asymmetry": 0.0, "Vzz_axis": "along c (towards a neighbouring Ga)", "isotope": "69Ga", "quadrupole_coupling_size_MHz": 12.1, "highest_NQR_line_MHz": 6.07}, "Sn": {"Vzz_1e21_V_per_m2": -10.1, "asymmetry": 0.72}}}, "structure": {"cell": {"a": 8.217, "c": 5.557}, "sites": [["Ti", "4d", "1/3", "2/3", 0], ["Ti", "6g", 0.2668, 0, 0.25], ["Ga", "2b", 0, 0, 0], ["Sn", "6g", 0.6116, 0, 0.25]], "relaxed_in": "r²SCAN", "starting_structure": "a calculated one from the Alexandria database"}, "ground_state": {"method": "r²SCAN", "program": "dft", "energy_above_hull_meV_per_atom": 0, "magnetic_order": "antiferromagnetic"}, "notes_on_the_results": {"notes": ["By Löwdin's projections, Ga's p orbital along the axis of Vzz holds 0.76 electrons, and the two across it 0.86 each on average. These counts move charge from anions to cations, so they compare only between sites with like neighbours, and to about 0.03 electron. In our tests an imbalance of under 0.2 electron followed the gradient poorly.", "At Ti1, Ti2 and Sn, a coarser mesh of k-points may change the gradient by up to a quarter, or by 0.04 × 10²¹ V/m² where it is small.", "The gradients are those of the magnetic state, whose order, uneven filling of the orbitals or slight distortion can give a site a gradient or an asymmetry that the structure's symmetry forbids. Where it makes a site's atoms differ, the largest is given. Vzz runs from −0.83 to −0.75 at Ti2 and from −10.1 to −9.5 at Sn. An NQR line leaves out the hyperfine field of that order, which would split it.", "The remaining notes are on the crystal's structure and ground state.", "DFT often gives a metal weak moments that the real one lacks, so this one's may not be real."]}, "run_times": {"this_property": ["r²SCAN single point with electric field gradients, 2 runs (36 atoms, spin-polarised): 2.0 min (100 k-points) and 3.1 min (245 k-points) on 16 vCPUs (AMD EPYC).", "r²SCAN single point (36 atoms, 180 k-points, spin-polarised): 3.4 min on 16 vCPUs (AMD EPYC).", "Together these used 2.3 vCPU-hours."]}}